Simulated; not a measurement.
{"formula": "SeF", "space_group": "P1", "property": "electronic permittivity and Born charges", "method": {"name": "HSE06 perturbation theory, with the ions held, on the structure from r²SCAN+rVV10", "program": "dft", "known_error": "In our tests of HSE06 on 19 crystals without moments, the electronic permittivity was typically 2% from the measured one, and at worst 35% too low."}, "notes": ["The indices and the reflectance, at normal incidence, hold well below the gap and above the vibrations, and the polarisability is by Clausius and Mossotti's relation. A single permittivity is a mean over directions, and the single index and the reflectance follow from the mean electronic permittivity. The principal indices are listed lowest first, and the birefringence is their spread.", "Tensors have x along a and y in the plane of a and b, and a Born tensor is that of the atom at its site's listed position, with a row for each direction of the field. An element's sites are numbered in the structure's order.", "The structure's stability wasn't tested in HSE06.", "The remaining notes are on the crystal's structure and ground state.", "The gap of a halide in r²SCAN+rVV10 is typically 25 to 35% too narrow, by our tests."], "caution": "Some of these results are doubtful; see the notes after them.", "structure": {"cell": {"a": 4.874, "b": 4.861, "c": 7.541, "alpha": 100.57, "beta": 103.21, "gamma": 105.19}, "sites": [["Se", "1a", 0, 0, 0], ["Se", "1a", 0.0069, 0.6572, 0.6195], ["Se", "1a", 0.3664, 0.8581, 0.189], ["Se", "1a", 0.5623, 0.6185, -0.0212], ["F", "1a", 0.131, 0.9684, 0.5235], ["F", "1a", 0.6583, 0.6945, 0.5509], ["F", "1a", 0.8182, 0.3326, 0.6877], ["F", "1a", 0.9585, 0.4286, 0.4031]], "relaxed_in": "r²SCAN+rVV10", "starting_structure": "a calculated one from the Alexandria database"}, "values": {"electronic_permittivity": 4.21, "refractive_index": 2.05, "principal_refractive_indices": [1.803, 1.825, 2.46], "birefringence": 0.657, "reflectance_below_the_gap": 0.119, "electronic_polarisability_Å3_per_formula_unit": 5.0, "electronic_permittivity_tensor": [[6.02, 0.21, -0.18], [0.21, 3.29, -0.05], [-0.18, -0.05, 3.32]], "born_charges_e": [{"site": "Se1", "mean": -0.14, "tensor": [[0.02, -0.1, 0.57], [0.07, 0.2, 0.02], [0.42, 0.02, -0.65]]}, {"site": "Se2", "mean": 4.08, "tensor": [[2.79, 0.32, -0.64], [0.41, 4.16, -0.45], [-0.09, -0.57, 5.27]]}, {"site": "Se3", "mean": 0.25, "tensor": [[0.05, 0.32, -0.09], [-0.27, 0.12, -0.02], [0.04, -0.15, 0.58]]}, {"site": "Se4", "mean": 0.12, "tensor": [[0.25, -0.09, -0.49], [0.23, 0.08, -0.15], [-0.39, -0.06, 0.02]]}, {"site": "F1", "mean": -1.15, "tensor": [[-0.57, -0.43, 0.3], [-0.23, -1.65, 0.65], [0.23, 0.9, -1.22]]}, {"site": "F2", "mean": -0.98, "tensor": [[-1.45, 0.13, -0.42], [0.24, -0.5, 0.16], [-0.47, 0.1, -1.01]]}, {"site": "F3", "mean": -1.08, "tensor": [[-0.71, -0.32, 0.06], [-0.46, -1.78, 0.24], [0.13, 0.35, -0.74]]}, {"site": "F4", "mean": -1.09, "tensor": [[-0.38, 0.15, 0.7], [0.01, -0.64, -0.44], [0.12, -0.59, -2.26]]}]}, "ground_state": {"method": "r²SCAN+rVV10", "program": "dft", "energy_above_hull_meV_per_atom": 40, "magnetic_order": "none"}, "notes_on_the_results": {"notes": ["Where the gap without exact exchange is narrow or closed, as it is here, HSE06's electronic permittivity can be far off.", "The remaining notes are on the crystal's structure and ground state.", "Another structure of this formula, one from Alexandria in space group P1 too but with its atoms arranged differently, lies 7 meV per atom below the crystal."]}, "run_times": {"this_property": ["HSE06 single point (8 atoms, 60 k-points): 64 s on 16 vCPUs (Intel Xeon).", "HSE06 DFPT permittivity and Born charges with their ground state (8 atoms, 60 k-points, 96-point k-mesh for the field's response in a reduced basis, 320-point k-mesh for the sum of the electric susceptibility, 18-point k-mesh for the exact exchange in that response): 20 min on 16 vCPUs (Intel Xeon).", "Together these used 5.7 vCPU-hours."]}}